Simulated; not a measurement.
{"formula": "CaHf2WO8", "space_group": "Cmmm", "property": "large polarons", "method": {"name": "r²SCAN, by Fröhlich's model and Feynman's solution of it, from the band masses, the Born charges and the vibrations at Γ", "program": "dft", "known_error": "In our tests on six simple semiconductors and halides, the electrons' coupling lay within 20% of the value that follows from measurements in five (listed by Devreese, arXiv:cond-mat/0004497) and was half of it in CuCl (whose measured phonon we took from memory), and holes, edges of d or f bands and compounds of Pb, Bi or Po weren't tested."}, "notes": ["Spin–orbit coupling is left out. Where an edge is made of the levels of Hf or W, other than s levels, it can change that carrier's mass severalfold, and the other values change with the mass.", "Masses are in electron masses, at the polar phonons' energy from each band edge, and α is the Fröhlich coupling. The model leaves out short-range forces, which can trap a carrier whatever its α.", "Here k is in the reciprocal vectors of the cell that is given.", "The remaining notes are on the crystal's structure and ground state.", "The gap in r²SCAN is typically 20 to 30% too narrow, by our tests."], "caution": "Some of these results are doubtful; see the notes after them.", "structure": {"cell": {"a": 6.773, "b": 6.878, "c": 6.507}, "sites": [["Ca", "2a", 0, 0, 0], ["Hf", "4l", 0, 0.5, 0.2454], ["W", "2d", 0, 0, 0.5], ["O", "4i", 0, 0.3197, 0], ["O", "4j", 0, 0.2875, 0.5], ["O", "8o", 0.1965, 0, 0.2913]], "relaxed_in": "r²SCAN", "starting_structure": "a calculated one from the Alexandria database"}, "values": {"electron_frohlich_coupling": 2.75, "electron_polaron_binding_meV": 218, "electron_polaron_mass_m_e": 2.0, "hole_frohlich_coupling": 4.09, "hole_polaron_binding_meV": 332, "hole_polaron_mass_m_e": 6.9, "mean_longitudinal_polar_phonon_meV": 77}, "ground_state": {"method": "r²SCAN", "program": "dft", "energy_above_hull_meV_per_atom": 117, "magnetic_order": "none"}, "notes_on_the_results": {"notes": ["ε∞ is 4.72 and ε₀ is 40.3, and 1/ε∞ − 1/ε₀, as a mean over directions, is 0.185. The longitudinal polar modes that screen most lie between 42 and 99 meV.", "Electrons, at the zone-boundary point k = (0, 0, 0.5): the conductivity mass is 1.1, and α uses ⟨√m⟩² = 1.2. Summed over the polar modes, α is 2.75, and with a mean phonon of 76 meV the length √(ħ/2mω) is 6.5 Å. The polaron is bound by 218 meV, and its mass is 2.0. Another valley at a point near k = (0.63, 0, 0), 0.10 eV further from the gap, is left out.", "Holes, at Γ: the conductivity mass is 2.6, and α uses ⟨√m⟩² = 2.6. Summed over the polar modes, α is 4.09, and with a mean phonon of 77 meV the length √(ħ/2mω) is 4.4 Å. The polaron is bound by 332 meV, and its mass is 6.9. So heavy a carrier, with so short a length, may really be a small polaron, which this model doesn't describe."]}, "run_times": {"this_property": ["r²SCAN DFPT Γ-point phonons, permittivity and Born charges with their ground state (12 atoms, 72 k-points, further k-points of its own for the field's response): 39 s on 16 vCPUs (Intel Xeon).", "r²SCAN single point with band energies, 5 runs (12 atoms, 72 k-points): from 8 s (bands at 13 k-points) to 13 s (bands at 56 k-points) on 4 vCPUs (Intel Xeon), summing to 53 s.", "Together these used 14 vCPU-minutes."]}}